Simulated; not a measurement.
{"series": "Wet etching by HF, with 3 further water molecules: MH₂ with two M′H₃ groups, one of which leaves", "what_changes": "the elements M and M′", "about": "These values are gathered from the members' own records, and the series may have further members that aren't given here. A pair of members is compared in the methods that have both. The methods disagree on it if two put it in opposite orders, each by more than any stated margin, and it's otherwise too close to tell if one is within that margin. Signs are counted likewise. A percentage is null where the mean size is within the margin. Agreement between methods doesn't show that they're right.", "quantities": [{"quantity": "the free-energy barrier at 25 °C, in kJ/mol, as the largest rise from the separate reactants, their complex or an intermediate", "methods_and_checks": ["Each cluster is a free molecule, whose name gives the bond that breaks after a dash, or as atoms 1 and 2 of its SMILES, and one step's rate isn't a film's etch rate. The functionals' values are def2-TZVPD single points by PySCF 2.15.1, in SMD water unless another continuum is named, on B3LYP-D4's structures, which a learned potential proposed, and with B3LYP-D4's vibrations. Any CCSD(T) is Psi4 1.11's DLPNO, with MP2's correction to the basis limit and ωB97M-V's solvation. The separate reactants are the cluster alone, and the etchant with its waters, each at 1 mol/L but for water, which is pure. Every method's barrier is along the path whose top is the lowest found by ωB97M-V, though it may start from a minimum beside that path, and every method's highest free energy is on that same path, which needn't be the lowest by the other methods. These calculations missed their check against measurements. ωB97M-V's barriers are 13 kJ/mol (17%) off on average for molecules in water, and order 49 of 53 clearly different pairs rightly, but its differences are about as far off as the measured ones are large. Against films' etch rates it's 27 kJ/mol (30%) off for Si, Ge and their compounds, and 44 (54%) too low for metals' oxides. It orders only 24 of 35 clear pairs of films rightly, and wrongly makes nitride faster than silica in dilute HF, and Ge slower than Si in H₂O₂."], "members": [{"member": "SiH₂(SiH₃)–SiH₃", "note": "Direct.", "ωB97M-V": 103.8, "PBE0-D3(BJ)": 108.6, "r²SCAN-D4": 103.5, "LC-ωPBE-D3(BJ)": 116.0, "CCSD(T)": 117.9, "ωB97M-V in C-PCM": 113.1}, {"member": "SiH₂(GeH₃)–GeH₃", "note": "Associative.", "ωB97M-V": 91.3, "PBE0-D3(BJ)": 94.5, "r²SCAN-D4": 90.7, "LC-ωPBE-D3(BJ)": 104.0, "CCSD(T)": 104.1, "ωB97M-V in C-PCM": 108.5}, {"member": "GeH₂(SiH₃)–SiH₃", "note": "Direct.", "ωB97M-V": 173.9, "PBE0-D3(BJ)": 172.6, "r²SCAN-D4": 169.3, "LC-ωPBE-D3(BJ)": 180.8, "CCSD(T)": 192.5, "ωB97M-V in C-PCM": 182.8}, {"member": "GeH₂(GeH₃)–GeH₃", "note": "Direct.", "ωB97M-V": 159.7, "PBE0-D3(BJ)": 163.4, "r²SCAN-D4": 153.8, "LC-ωPBE-D3(BJ)": 170.1, "CCSD(T)": 179.1, "ωB97M-V in C-PCM": 172.4}], "agreement": {"margin": 4.0, "all methods": {"on_each_member's_sign": {"agree": 4, "disagree": 0}, "on_each_pair's_order": {"agree": 6, "disagree": 0}}, "PBE0-D3(BJ) against ωB97M-V": {"on_each_member's_sign": {"agree": 4, "disagree": 0}, "on_each_pair's_order": {"agree": 6, "disagree": 0}, "mean_difference": 2.6, "mean_absolute_difference_as_percent_of_the_mean_size": 2.5, "mean_absolute_difference_in_changes_between_members_as_percent_of_their_mean_size": 6.2}, "r²SCAN-D4 against ωB97M-V": {"on_each_member's_sign": {"agree": 4, "disagree": 0}, "on_each_pair's_order": {"agree": 6, "disagree": 0}, "mean_difference": -2.85, "mean_absolute_difference_as_percent_of_the_mean_size": 2.2, "mean_absolute_difference_in_changes_between_members_as_percent_of_their_mean_size": 6.8}, "LC-ωPBE-D3(BJ) against ωB97M-V": {"on_each_member's_sign": {"agree": 4, "disagree": 0}, "on_each_pair's_order": {"agree": 6, "disagree": 0}, "mean_difference": 10.6, "mean_absolute_difference_as_percent_of_the_mean_size": 8.0, "mean_absolute_difference_in_changes_between_members_as_percent_of_their_mean_size": 6.3}, "CCSD(T) against ωB97M-V": {"on_each_member's_sign": {"agree": 4, "disagree": 0}, "on_each_pair's_order": {"agree": 6, "disagree": 0}, "mean_difference": 16.2, "mean_absolute_difference_as_percent_of_the_mean_size": 12.3, "mean_absolute_difference_in_changes_between_members_as_percent_of_their_mean_size": 8.0}, "ωB97M-V in C-PCM against ωB97M-V": {"on_each_member's_sign": {"agree": 4, "disagree": 0}, "on_each_pair's_order": {"agree": 6, "disagree": 0}, "mean_difference": 12.0, "mean_absolute_difference_as_percent_of_the_mean_size": 9.1, "mean_absolute_difference_in_changes_between_members_as_percent_of_their_mean_size": 9.3}}}, {"quantity": "the path's highest free energy above the separate reactants at 25 °C, in kJ/mol", "methods_and_checks": ["Each cluster is a free molecule, whose name gives the bond that breaks after a dash, or as atoms 1 and 2 of its SMILES, and one step's rate isn't a film's etch rate. The functionals' values are def2-TZVPD single points by PySCF 2.15.1, in SMD water unless another continuum is named, on B3LYP-D4's structures, which a learned potential proposed, and with B3LYP-D4's vibrations. Any CCSD(T) is Psi4 1.11's DLPNO, with MP2's correction to the basis limit and ωB97M-V's solvation. The separate reactants are the cluster alone, and the etchant with its waters, each at 1 mol/L but for water, which is pure. Every method's barrier is along the path whose top is the lowest found by ωB97M-V, though it may start from a minimum beside that path, and every method's highest free energy is on that same path, which needn't be the lowest by the other methods. These calculations missed their check against measurements. ωB97M-V's barriers are 13 kJ/mol (17%) off on average for molecules in water, and order 49 of 53 clearly different pairs rightly, but its differences are about as far off as the measured ones are large. Against films' etch rates it's 27 kJ/mol (30%) off for Si, Ge and their compounds, and 44 (54%) too low for metals' oxides. It orders only 24 of 35 clear pairs of films rightly, and wrongly makes nitride faster than silica in dilute HF, and Ge slower than Si in H₂O₂."], "members": [{"member": "SiH₂(SiH₃)–SiH₃", "ωB97M-V": 103.8, "PBE0-D3(BJ)": 108.6, "r²SCAN-D4": 103.5, "LC-ωPBE-D3(BJ)": 116.0, "CCSD(T)": 117.9, "ωB97M-V in C-PCM": 113.1}, {"member": "SiH₂(GeH₃)–GeH₃", "ωB97M-V": 91.3, "PBE0-D3(BJ)": 94.5, "r²SCAN-D4": 90.7, "LC-ωPBE-D3(BJ)": 104.0, "CCSD(T)": 104.1, "ωB97M-V in C-PCM": 108.5}, {"member": "GeH₂(SiH₃)–SiH₃", "ωB97M-V": 173.9, "PBE0-D3(BJ)": 172.6, "r²SCAN-D4": 169.3, "LC-ωPBE-D3(BJ)": 180.8, "CCSD(T)": 192.5, "ωB97M-V in C-PCM": 182.8}, {"member": "GeH₂(GeH₃)–GeH₃", "ωB97M-V": 159.7, "PBE0-D3(BJ)": 163.4, "r²SCAN-D4": 153.8, "LC-ωPBE-D3(BJ)": 170.1, "CCSD(T)": 179.1, "ωB97M-V in C-PCM": 172.4}], "agreement": {"margin": 4.0, "all methods": {"on_each_member's_sign": {"agree": 4, "disagree": 0}, "on_each_pair's_order": {"agree": 6, "disagree": 0}}, "PBE0-D3(BJ) against ωB97M-V": {"on_each_member's_sign": {"agree": 4, "disagree": 0}, "on_each_pair's_order": {"agree": 6, "disagree": 0}, "mean_difference": 2.6, "mean_absolute_difference_as_percent_of_the_mean_size": 2.5, "mean_absolute_difference_in_changes_between_members_as_percent_of_their_mean_size": 6.2}, "r²SCAN-D4 against ωB97M-V": {"on_each_member's_sign": {"agree": 4, "disagree": 0}, "on_each_pair's_order": {"agree": 6, "disagree": 0}, "mean_difference": -2.85, "mean_absolute_difference_as_percent_of_the_mean_size": 2.2, "mean_absolute_difference_in_changes_between_members_as_percent_of_their_mean_size": 6.8}, "LC-ωPBE-D3(BJ) against ωB97M-V": {"on_each_member's_sign": {"agree": 4, "disagree": 0}, "on_each_pair's_order": {"agree": 6, "disagree": 0}, "mean_difference": 10.6, "mean_absolute_difference_as_percent_of_the_mean_size": 8.0, "mean_absolute_difference_in_changes_between_members_as_percent_of_their_mean_size": 6.3}, "CCSD(T) against ωB97M-V": {"on_each_member's_sign": {"agree": 4, "disagree": 0}, "on_each_pair's_order": {"agree": 6, "disagree": 0}, "mean_difference": 16.2, "mean_absolute_difference_as_percent_of_the_mean_size": 12.3, "mean_absolute_difference_in_changes_between_members_as_percent_of_their_mean_size": 8.0}, "ωB97M-V in C-PCM against ωB97M-V": {"on_each_member's_sign": {"agree": 4, "disagree": 0}, "on_each_pair's_order": {"agree": 6, "disagree": 0}, "mean_difference": 12.0, "mean_absolute_difference_as_percent_of_the_mean_size": 9.1, "mean_absolute_difference_in_changes_between_members_as_percent_of_their_mean_size": 9.3}}}, {"quantity": "the free energy of the whole reaction with the neutral reagent, between separate molecules with no explicit water at 25 °C, in kJ/mol", "methods_and_checks": ["Each cluster is a free molecule, whose name gives the bond that breaks after a dash, or as atoms 1 and 2 of its SMILES, and one step's rate isn't a film's etch rate. The functionals' values are def2-TZVPD single points by PySCF 2.15.1, in SMD water unless another continuum is named, on B3LYP-D4's structures, which a learned potential proposed, and with B3LYP-D4's vibrations. Any CCSD(T) is Psi4 1.11's DLPNO, with MP2's correction to the basis limit and ωB97M-V's solvation. The separate reactants are the cluster alone, and the etchant with its waters, each at 1 mol/L but for water, which is pure.", "Against eight measured equilibria, ωB97M-V's net reactions are 28 kJ/mol (109%) too favourable for the four in which HF replaces a borate's OH, and 6 (47%) off on average for the rest.", "Against the NBS tables (Wagman et al., J. Phys. Chem. Ref. Data 11, Suppl. 2, 1982), ωB97M-V in SMD hydrates a lone HF 14 kJ/mol (43%) too weakly, and a water 4 kJ/mol (16%) too strongly, which by itself makes the side with HF too high."], "members": [{"member": "SiH₂(SiH₃)–SiH₃", "ωB97M-V": -104.9, "PBE0-D3(BJ)": -81.4, "r²SCAN-D4": -97.3, "LC-ωPBE-D3(BJ)": -89.7, "CCSD(T)": -98.3, "ωB97M-V in C-PCM": -106.2}, {"member": "SiH₂(GeH₃)–GeH₃", "ωB97M-V": -91.7, "PBE0-D3(BJ)": -72.5, "r²SCAN-D4": -87.4, "LC-ωPBE-D3(BJ)": -81.4, "CCSD(T)": -86.2, "ωB97M-V in C-PCM": -91.9}, {"member": "GeH₂(SiH₃)–SiH₃", "ωB97M-V": -35.2, "PBE0-D3(BJ)": -17.0, "r²SCAN-D4": -30.0, "LC-ωPBE-D3(BJ)": -25.3, "CCSD(T)": -23.0, "ωB97M-V in C-PCM": -32.1}, {"member": "GeH₂(GeH₃)–GeH₃", "ωB97M-V": -25.9, "PBE0-D3(BJ)": -11.1, "r²SCAN-D4": -23.6, "LC-ωPBE-D3(BJ)": -20.6, "CCSD(T)": -14.6, "ωB97M-V in C-PCM": -20.6}], "agreement": {"margin": 4.0, "all methods": {"on_each_member's_sign": {"agree": 4, "disagree": 0}, "on_each_pair's_order": {"agree": 6, "disagree": 0}}, "PBE0-D3(BJ) against ωB97M-V": {"on_each_member's_sign": {"agree": 4, "disagree": 0}, "on_each_pair's_order": {"agree": 6, "disagree": 0}, "mean_difference": 18.9, "mean_absolute_difference_as_percent_of_the_mean_size": 29.4, "mean_absolute_difference_in_changes_between_members_as_percent_of_their_mean_size": 9.2}, "r²SCAN-D4 against ωB97M-V": {"on_each_member's_sign": {"agree": 4, "disagree": 0}, "on_each_pair's_order": {"agree": 6, "disagree": 0}, "mean_difference": 4.85, "mean_absolute_difference_as_percent_of_the_mean_size": 7.5, "mean_absolute_difference_in_changes_between_members_as_percent_of_their_mean_size": 5.7}, "LC-ωPBE-D3(BJ) against ωB97M-V": {"on_each_member's_sign": {"agree": 4, "disagree": 0}, "on_each_pair's_order": {"agree": 6, "disagree": 0}, "mean_difference": 10.2, "mean_absolute_difference_as_percent_of_the_mean_size": 15.8, "mean_absolute_difference_in_changes_between_members_as_percent_of_their_mean_size": 10.3}, "CCSD(T) against ωB97M-V": {"on_each_member's_sign": {"agree": 4, "disagree": 0}, "on_each_pair's_order": {"agree": 6, "disagree": 0}, "mean_difference": 8.9, "mean_absolute_difference_as_percent_of_the_mean_size": 13.8, "mean_absolute_difference_in_changes_between_members_as_percent_of_their_mean_size": 8.4}, "ωB97M-V in C-PCM against ωB97M-V": {"on_each_member's_sign": {"agree": 4, "disagree": 0}, "on_each_pair's_order": {"agree": 6, "disagree": 0}, "mean_difference": 1.72, "mean_absolute_difference_as_percent_of_the_mean_size": 3.8, "mean_absolute_difference_in_changes_between_members_as_percent_of_their_mean_size": 7.9}}}]}